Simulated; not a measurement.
{"formula": "MgZnO2", "space_group": "P3m1", "property": "vacancy", "of": {"defect": "O vacancy", "site": ["O", "1a", 0, 0, 0.6131], "charge": 0}, "method": {"name": "r²SCAN supercell, relaxed in a fixed cell", "program": "dft", "known_error": "In 25 pure metals the vacancy's energy was 0.3 eV from the measured one on average and up to 1.1 eV off, and O's in twelve oxides 0.8 eV and up to 1.9; no alloy or metallic compound was checked, and of magnetic compounds only two oxides, whose O vacancies were 0.3 and 0.9 eV too high."}, "notes": ["It is in a supercell of 64 atoms that repeats every 10.0 Å.", "In the compound the chemical potential of O is at most its element's, and wherever it is lower, the vacancy costs less by as much.", "Only the neutral defect was calculated, though in a crystal with a gap a charged one may cost less.", "An element's sites are numbered in the order in which the structure lists them.", "The remaining notes are on the crystal's structure and ground state.", "The gap of an oxide of Zn, Cd, In or tetravalent Sn in r²SCAN is often half the real one."], "values": {"formation_energy_with_its_atom_put_in_its_element_eV": 4.61, "the_same_with_no_atom_moved_eV": 4.96, "element_as": "O₂ molecules", "change_of_net_moment_muB": 0.0}, "structure": {"cell": {"a": 3.261, "c": 5.128}, "sites": [["Mg", "1a", 0, 0, 0], ["Zn", "1b", "1/3", "2/3", 0.4939], ["O", "1a", 0, 0, 0.6131], ["O", "1b", "1/3", "2/3", 0.1078]], "relaxed_in": "r²SCAN", "starting_structure": "a calculated one from the Materials Project"}, "ground_state": {"method": "r²SCAN", "program": "dft", "energy_above_hull_meV_per_atom": 53, "magnetic_order": "none"}, "notes_on_the_results": {"notes": ["Of the sites that DFT relaxed, the cheapest is O1.", "Relaxing moves the nearest atoms: 3 Zn by 0.25 Å inwards on average; 1 Mg by 0.18 Å outwards. The distances that shorten by 0.4 Å or more, to under 3.6 Å, are 3 Zn–Zn from 3.26 to 2.82 Å.", "The crystal's gap in r²SCAN is 2.31 eV, and the vacancy leaves 2.0 electrons in it, about 0.6 eV above the valence band.", "A learned potential (PET-OMat) gave DFT its first guess, and found no other low minimum by pushing the atoms around this vacancy. A further site was relaxed only with that potential, which puts O2 higher, though it can misrank them."]}, "run_times": {"this_property": ["The learned potential PET-OMat, relaxations of a supercell with a vacancy (63 atoms, 2 defect positions): 44 s on 16 vCPUs (Intel Xeon).", "r²SCAN relaxation in a fixed cell, 2 runs (2×2×2 k-mesh): 18 s (63 atoms, 5 steps) and 28 s (64 atoms, 4 steps) on 16 vCPUs (AMD EPYC).", "r²SCAN single point, 3 runs (63 atoms): from 23 s (2×2×2 k-mesh, spin-polarised) to 46 s (3×3×3 k-mesh) on 16 vCPUs (AMD EPYC), summing to 97 s.", "r²SCAN single point, 3 runs: from 4 s (4 atoms, 128 k-points) to 35 s (63 atoms, 2×2×2 k-mesh) on 4 vCPUs (AMD EPYC), summing to 47 s.", "Together these used 53 vCPU-minutes.", "Its runs, timed or not, include those on the perfect crystal, but not any shared ones behind its element's energy."]}}